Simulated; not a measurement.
{"formula": "Ba2SrAlGe2", "space_group": "Ibam", "property": "magnetic moments under pressure", "method": {"name": "r²SCAN, from cells of slightly less and more volume with the shape and atoms relaxed, at 0 K", "program": "dft", "known_error": "In our tests of r²SCAN on three strongly magnetic metals, the net moment's fall with pressure was within 12% of the measured one in two of them, but three times too small in YFe₂, and in 29 crystals whose d ln m/d ln V was 1 or more, another meta-GGA found no magnetic order in half, and typically differed by a factor of two in the rest."}, "caution": "The crystal's structure or ground state is in some doubt; see the notes after the results.", "structure": {"cell": {"a": 7.875, "b": 14.426, "c": 7.025}, "sites": [["Ba", "8j", 0.1804, 0.3174, 0], ["Sr", "4a", 0, 0, 0.25], ["Al", "4b", 0.5, 0, 0.25], ["Ge", "8j", 0.1987, 0.5849, 0]], "relaxed_in": "r²SCAN", "starting_structure": "a calculated one from the Alexandria database"}, "values": {"log_moment_slope_with_log_volume": 0.51, "hydrostatic_bulk_modulus_GPa": 26.7}, "ground_state": {"method": "r²SCAN", "program": "dft", "energy_above_hull_meV_per_atom": 98, "magnetic_order": "ferromagnetic", "kind_of_order_is_decided_in_this_method": false}, "notes_on_the_results": {"notes": ["With 2% less and more volume (steps of 0.02 in ln V), and the shape and atoms relaxed, in the same magnetic order, the pressure changes by +0.55 and −0.52 GPa, which is a bulk modulus of 26.7 GPa. Each 1% of volume changes a by 0.48%, b by 0.13% and c by 0.40%.", "The integral of the spin density's size, which is 0.20 μB per atom, changes by −1.19% when squeezed and by +0.86% when stretched, so d ln m/d ln V is 0.51. The net moment changes by −0.006 and +0.003 μB per formula unit.", "The remaining notes are on the crystal's structure and ground state.", "DFT often gives a metal weak moments that the real one lacks, so this one's may not be real."]}, "run_times": {"this_property": ["r²SCAN relaxation in a fixed cell, 8 runs (12 atoms, 240 k-points, spin-polarised): from 34 s (2 steps) to 75 s (4 steps) on 16 vCPUs (Intel Xeon), summing to 7.1 min."]}}